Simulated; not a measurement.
{"formula": "Ta2BAs", "space_group": "P6_3/mmc", "property": "Bader charges", "method": {"name": "r²SCAN, with Bader's analysis of the density", "program": "our DFT code", "known_error": "In our tests on over 100 crystals, our DFT code's and VASP's mean charges of an element differed by 0.01 e in the median, and by about 0.3 e at most, in perchlorates, where our DFT code's match a calculation with all the electrons."}, "notes": ["A Bader charge is not an oxidation state: in a salt it's usually smaller, and in an alloy it also counts how the atoms share the space.", "Our own script averages the atoms' charges, and gives any maximum of the density on a bond between two like atoms of a non-metal or metalloid to those atoms.", "Electrons between the atoms, as in an electride, count as an atom's unless the density has a maximum there.", "The values leave out spin–orbit coupling."], "structure": {"cell": {"a": 3.377, "c": 11.905}, "sites": [["Ta", "4f", "1/3", "2/3", 0.5996], ["B", "2a", 0, 0, 0], ["As", "2c", "1/3", "2/3", 0.25]], "relaxed_in": "r²SCAN", "starting_structure": "a calculated one from the Open Quantum Materials Database"}, "values": {"mean_charges_e": {"Ta": 1.48, "B": -1.77, "As": -1.19}, "mean_basin_volumes_Å3": {"Ta": 13.1, "B": 12.6, "As": 20.0}}, "ground_state": {"method": "r²SCAN", "program": "our DFT code", "energy_above_hull_meV_per_atom": 0, "magnetic_order": "none"}, "run_times": {"this_property": ["Our DFT code, r²SCAN single point with Bader charges (8 atoms, 1,125 k-points): 25 s on 4 vCPUs (AMD EPYC)."]}}